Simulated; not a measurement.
{"formula": "Nb5C2", "space_group": "C2/c", "property": "Bader charges", "method": {"name": "r²SCAN, with Bader's analysis of the density", "program": "our DFT code", "known_error": "In our tests on over 100 crystals, our DFT code's and VASP's mean charges of an element differed by 0.01 e in the median, and by about 0.3 e at most, in perchlorates, where our DFT code's match a calculation with all the electrons."}, "notes": ["Sites are numbered by element in the order of the structure's list, and are given only where an element's atoms differ by 0.05 e or more.", "A Bader charge is not an oxidation state: in a salt it's usually smaller, and in an alloy it also counts how the atoms share the space.", "Our own script averages the atoms' charges, and gives any maximum of the density on a bond between two like atoms of a non-metal or metalloid to those atoms.", "Electrons between the atoms, as in an electride, count as an atom's unless the density has a maximum there."], "values": {"mean_charges_e": {"Nb": 0.79, "C": -1.96}, "charges_of_unlike_sites_e": {"Nb1": 0.64, "Nb2": 0.65, "Nb3": 0.99}, "mean_basin_volumes_Å3": {"Nb": 16.1, "C": 11.5}}, "structure": {"cell": {"a": 13.884, "b": 5.477, "c": 5.715, "beta": 107.59}, "sites": [["Nb", "4e", 0, 0.1027, 0.25], ["Nb", "8f", 0.1019, 0.4039, 0.9187], ["Nb", "8f", 0.2005, 0.094, 0.6536], ["C", "8f", 0.1501, 0.2517, 0.2888]], "relaxed_in": "r²SCAN", "starting_structure": "a calculated one from the Alexandria database"}, "ground_state": {"method": "r²SCAN", "program": "our DFT code", "energy_above_hull_meV_per_atom": 89, "magnetic_order": "none"}, "run_times": {"this_property": ["Our DFT code, r²SCAN single point with Bader charges (14 atoms, 420 k-points): 19 s on 16 vCPUs (AMD EPYC)."]}}